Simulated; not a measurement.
{"formula": "In2O3", "space_group": "Ia-3", "property": "the elastic constants, and the bulk, shear and Young's moduli", "method": {"name": "small strains, starting from the crystal as relaxed in LDA", "program": "our DFT code", "run_in": "LDA", "as_run": ["Our DFT code strained the relaxed crystal, in LDA."], "in_general": "The cell is strained slightly along each independent direction, its atoms are relaxed, and the elastic constants are read from the stresses, in the ground state's own method and magnetic order. The moduli are Hill's means for a dense polycrystal at 0 K. They say how a perfect crystal gives at first, and nothing of when it yields or breaks. Our DFT code, VASP or ABINIT gives the forces and stresses, and our own scripts fit the constants to them. Outside our DFT code they also relax the atoms, and they correct VASP's stress for its cutoff."}, "notes": ["Our DFT code strained the relaxed crystal, in LDA."], "values": {"bulk_modulus_in_GPa": 174, "shear_modulus_in_GPa": 64, "Young's_modulus_in_GPa": 170}, "structure": {"cell": {"a": 10.061}, "sites": [["In", "8a", 0, 0, 0], ["In", "24d", 0.2836, 0, 0.25], ["O", "48e", 0.0957, 0.1402, 0.6318]], "relaxed_in": "LDA", "starting_structure": "a measured one from the Crystallography Open Database"}, "notes_on_the_results": {"notes": ["Elastic constants in GPa (atoms relaxed under strains of about 1%): C₁₁ = 257, C₁₂ = 133, C₄₄ = 64.7.", "A polycrystal, by Hill's mean: bulk modulus 174 GPa, shear modulus 63.6 GPa, Young's modulus 170 GPa, Poisson's ratio 0.34."]}, "run_times": {"this_calculation": ["Our DFT code, LDA relaxation in a fixed cell for the elastic constants, 3 runs (40 atoms, 32 k-points): from 10 s (3 steps) to 28 s (4 steps) on 16 vCPUs (AMD EPYC), summing to 65 s."]}}